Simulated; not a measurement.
{"series": "recombinative desorption, as the face changes (reaction: CH₃* + H* → CH₄(g); crystal: Ge; cover of the other sites: H; site's atoms: Ge and Sn)", "what_changes": "the face", "about": "These values are gathered from the members' own records, and the series may have further members that aren't given here. A pair of members is compared in the methods that have both. The methods disagree on it if two put it in opposite orders, each by more than any stated margin, and it's otherwise too close to tell if one is within that margin. Signs are counted likewise. A percentage is null where the mean size is within the margin. Agreement between methods doesn't show that they're right.", "quantities": [{"quantity": "the barrier from the lowest earlier minimum on the surface to the saddle, in eV", "methods_and_checks": [{"for": ["(001)-2×1, at the two atoms of one dimer (Ge–CH₃ and Sn–H)", "(110), at two bonded surface atoms (Ge–CH₃ and Sn–H)"], "about": "Plane-wave PAW DFT on slabs in the DFT code, with no zero-point terms. A learned potential proposed the structures, r²SCAN+rVV10 converged them, and any other method is a single point on those. This sort of step missed our check against measurements. Against 6 measured barriers to the desorption of H₂ from Si, Ge and diamond, and of HCl and HBr from Ge, with zero-point terms added and the lowest of our mechanisms for each, r²SCAN+rVV10 was off by 0.33 eV on average (15% of their mean size), and too high in 4. On the same structures the error was 0.34 eV (15%) in HSE06-D3(BJ), 0.43 eV (19%) in rev-vdW-DF2, 0.49 eV (21%) in RPBE. Of 8 differences over 0.3 eV between those cases, r²SCAN+rVV10 had the right sign in 8, and was off by 0.63 eV (39%) on average. Most of the references rest on desorption peaks with an assumed prefactor, and are uncertain by about 15%. The largest misses, on diamond, are each for one mechanism. RPBE has no dispersion term, so can put a state that dispersion binds, as it does a large adsorbed molecule, far too high. The methods' agreement is therefore also counted without it. A value “on a cluster” is a hybrid's on the slab, corrected to the named method on a cluster that is cut from it, and so isn't independent of that hybrid's."}, {"for": ["(111), at two neighbouring top atoms (Ge–CH₃ and Sn–H)"], "about": "Plane-wave PAW DFT on slabs in the DFT code, with no zero-point terms. A learned potential proposed the structures, r²SCAN+rVV10 converged them, and any other method is a single point on those. This sort of step missed our check against measurements. Against 6 measured barriers to the desorption of H₂ from Si, Ge and diamond, and of HCl and HBr from Ge, with zero-point terms added and the lowest of our mechanisms for each, r²SCAN+rVV10 was off by 0.33 eV on average (15% of their mean size), and too high in 4. On the same structures the error was 0.34 eV (15%) in HSE06-D3(BJ), 0.43 eV (19%) in rev-vdW-DF2, 0.49 eV (21%) in RPBE. Of 8 differences over 0.3 eV between those cases, r²SCAN+rVV10 had the right sign in 8, and was off by 0.63 eV (39%) on average. Most of the references rest on desorption peaks with an assumed prefactor, and are uncertain by about 15%. The largest misses, on diamond, are each for one mechanism. RPBE has no dispersion term, so can put a state that dispersion binds, as it does a large adsorbed molecule, far too high. The methods' agreement is therefore also counted without it."}], "members": [{"member": "(001)-2×1, at the two atoms of one dimer (Ge–CH₃ and Sn–H)", "note": "Its own record lists a doubt.", "r²SCAN+rVV10": 2.05, "HSE06-D3(BJ)": 2.1, "rev-vdW-DF2": 1.77, "RPBE": 1.82, "ωB97M-V on a cluster": 2.35}, {"member": "(110), at two bonded surface atoms (Ge–CH₃ and Sn–H)", "note": "Its own record lists a doubt.", "r²SCAN+rVV10": 2.13, "CCSD(T) on a cluster": 2.35, "HSE06-D3(BJ)": 2.2, "rev-vdW-DF2": 1.84, "RPBE": 1.91, "ωB97M-V on a cluster": 2.43}, {"member": "(111), at two neighbouring top atoms (Ge–CH₃ and Sn–H)", "r²SCAN+rVV10": 2.28, "HSE06-D3(BJ)": 2.42, "rev-vdW-DF2": 1.98, "RPBE": 2.06}], "agreement": {"margin": 0.03, "all methods but RPBE and ωB97M-V on a cluster and CCSD(T) on a cluster": {"on_each_member's_sign": {"agree": 3, "disagree": 0}, "on_each_pair's_order": {"agree": 3, "disagree": 0}}, "all methods": {"on_each_member's_sign": {"agree": 3, "disagree": 0}, "on_each_pair's_order": {"agree": 3, "disagree": 0}}, "HSE06-D3(BJ) against r²SCAN+rVV10": {"on_each_member's_sign": {"agree": 3, "disagree": 0}, "on_each_pair's_order": {"agree": 3, "disagree": 0}, "mean_difference": 0.0867, "mean_absolute_difference_as_percent_of_the_mean_size": 4.0, "mean_absolute_difference_in_changes_between_members_as_percent_of_their_mean_size": 39.1}, "rev-vdW-DF2 against r²SCAN+rVV10": {"on_each_member's_sign": {"agree": 3, "disagree": 0}, "on_each_pair's_order": {"agree": 3, "disagree": 0}, "mean_difference": -0.29, "mean_absolute_difference_as_percent_of_the_mean_size": 13.5, "mean_absolute_difference_in_changes_between_members_as_percent_of_their_mean_size": 8.7}, "RPBE against r²SCAN+rVV10": {"on_each_member's_sign": {"agree": 3, "disagree": 0}, "on_each_pair's_order": {"agree": 3, "disagree": 0}, "mean_difference": -0.223, "mean_absolute_difference_as_percent_of_the_mean_size": 10.4, "mean_absolute_difference_in_changes_between_members_as_percent_of_their_mean_size": 4.3}, "ωB97M-V on a cluster against r²SCAN+rVV10": {"on_each_member's_sign": {"agree": 2, "disagree": 0}, "on_each_pair's_order": {"agree": 1, "disagree": 0}, "mean_difference": 0.3, "mean_absolute_difference_as_percent_of_the_mean_size": 14.4, "mean_absolute_difference_in_changes_between_members_as_percent_of_their_mean_size": 0.0}}}, {"quantity": "the largest rise on the whole way from the reactants to the products, any desorption included, in eV", "methods_and_checks": [{"for": ["(001)-2×1, at the two atoms of one dimer (Ge–CH₃ and Sn–H)", "(110), at two bonded surface atoms (Ge–CH₃ and Sn–H)"], "about": "Plane-wave PAW DFT on slabs in the DFT code, with no zero-point terms. A learned potential proposed the structures, r²SCAN+rVV10 converged them, and any other method is a single point on those. This sort of step missed our check against measurements. Against 6 measured barriers to the desorption of H₂ from Si, Ge and diamond, and of HCl and HBr from Ge, with zero-point terms added and the lowest of our mechanisms for each, r²SCAN+rVV10 was off by 0.33 eV on average (15% of their mean size), and too high in 4. On the same structures the error was 0.34 eV (15%) in HSE06-D3(BJ), 0.43 eV (19%) in rev-vdW-DF2, 0.49 eV (21%) in RPBE. Of 8 differences over 0.3 eV between those cases, r²SCAN+rVV10 had the right sign in 8, and was off by 0.63 eV (39%) on average. Most of the references rest on desorption peaks with an assumed prefactor, and are uncertain by about 15%. The largest misses, on diamond, are each for one mechanism. RPBE has no dispersion term, so can put a state that dispersion binds, as it does a large adsorbed molecule, far too high. The methods' agreement is therefore also counted without it. A value “on a cluster” is a hybrid's on the slab, corrected to the named method on a cluster that is cut from it, and so isn't independent of that hybrid's."}, {"for": ["(111), at two neighbouring top atoms (Ge–CH₃ and Sn–H)"], "about": "Plane-wave PAW DFT on slabs in the DFT code, with no zero-point terms. A learned potential proposed the structures, r²SCAN+rVV10 converged them, and any other method is a single point on those. This sort of step missed our check against measurements. Against 6 measured barriers to the desorption of H₂ from Si, Ge and diamond, and of HCl and HBr from Ge, with zero-point terms added and the lowest of our mechanisms for each, r²SCAN+rVV10 was off by 0.33 eV on average (15% of their mean size), and too high in 4. On the same structures the error was 0.34 eV (15%) in HSE06-D3(BJ), 0.43 eV (19%) in rev-vdW-DF2, 0.49 eV (21%) in RPBE. Of 8 differences over 0.3 eV between those cases, r²SCAN+rVV10 had the right sign in 8, and was off by 0.63 eV (39%) on average. Most of the references rest on desorption peaks with an assumed prefactor, and are uncertain by about 15%. The largest misses, on diamond, are each for one mechanism. RPBE has no dispersion term, so can put a state that dispersion binds, as it does a large adsorbed molecule, far too high. The methods' agreement is therefore also counted without it."}], "members": [{"member": "(001)-2×1, at the two atoms of one dimer (Ge–CH₃ and Sn–H)", "note": "Its own record lists a doubt.", "r²SCAN+rVV10": 2.05, "HSE06-D3(BJ)": 2.1, "rev-vdW-DF2": 1.77, "RPBE": 1.82, "ωB97M-V on a cluster": 2.35}, {"member": "(110), at two bonded surface atoms (Ge–CH₃ and Sn–H)", "note": "Its own record lists a doubt.", "r²SCAN+rVV10": 2.13, "CCSD(T) on a cluster": 2.35, "HSE06-D3(BJ)": 2.2, "rev-vdW-DF2": 1.84, "RPBE": 1.91, "ωB97M-V on a cluster": 2.43}, {"member": "(111), at two neighbouring top atoms (Ge–CH₃ and Sn–H)", "r²SCAN+rVV10": 2.28, "HSE06-D3(BJ)": 2.42, "rev-vdW-DF2": 1.98, "RPBE": 2.06}], "agreement": {"margin": 0.03, "all methods but RPBE and ωB97M-V on a cluster and CCSD(T) on a cluster": {"on_each_member's_sign": {"agree": 3, "disagree": 0}, "on_each_pair's_order": {"agree": 3, "disagree": 0}}, "all methods": {"on_each_member's_sign": {"agree": 3, "disagree": 0}, "on_each_pair's_order": {"agree": 3, "disagree": 0}}, "HSE06-D3(BJ) against r²SCAN+rVV10": {"on_each_member's_sign": {"agree": 3, "disagree": 0}, "on_each_pair's_order": {"agree": 3, "disagree": 0}, "mean_difference": 0.0867, "mean_absolute_difference_as_percent_of_the_mean_size": 4.0, "mean_absolute_difference_in_changes_between_members_as_percent_of_their_mean_size": 39.1}, "rev-vdW-DF2 against r²SCAN+rVV10": {"on_each_member's_sign": {"agree": 3, "disagree": 0}, "on_each_pair's_order": {"agree": 3, "disagree": 0}, "mean_difference": -0.29, "mean_absolute_difference_as_percent_of_the_mean_size": 13.5, "mean_absolute_difference_in_changes_between_members_as_percent_of_their_mean_size": 8.7}, "RPBE against r²SCAN+rVV10": {"on_each_member's_sign": {"agree": 3, "disagree": 0}, "on_each_pair's_order": {"agree": 3, "disagree": 0}, "mean_difference": -0.223, "mean_absolute_difference_as_percent_of_the_mean_size": 10.4, "mean_absolute_difference_in_changes_between_members_as_percent_of_their_mean_size": 4.3}, "ωB97M-V on a cluster against r²SCAN+rVV10": {"on_each_member's_sign": {"agree": 2, "disagree": 0}, "on_each_pair's_order": {"agree": 1, "disagree": 0}, "mean_difference": 0.3, "mean_absolute_difference_as_percent_of_the_mean_size": 14.4, "mean_absolute_difference_in_changes_between_members_as_percent_of_their_mean_size": 0.0}}}, {"quantity": "the reaction energy, in eV", "methods_and_checks": [{"for": ["(001)-2×1, at the two atoms of one dimer (Ge–CH₃ and Sn–H)", "(110), at two bonded surface atoms (Ge–CH₃ and Sn–H)"], "about": "Plane-wave PAW DFT on slabs in the DFT code, with no zero-point terms. A learned potential proposed the structures, r²SCAN+rVV10 converged them, and any other method is a single point on those. This sort of step missed our check against measurements. Against 6 measured barriers to the desorption of H₂ from Si, Ge and diamond, and of HCl and HBr from Ge, with zero-point terms added and the lowest of our mechanisms for each, r²SCAN+rVV10 was off by 0.33 eV on average (15% of their mean size), and too high in 4. On the same structures the error was 0.34 eV (15%) in HSE06-D3(BJ), 0.43 eV (19%) in rev-vdW-DF2, 0.49 eV (21%) in RPBE. Of 8 differences over 0.3 eV between those cases, r²SCAN+rVV10 had the right sign in 8, and was off by 0.63 eV (39%) on average. Most of the references rest on desorption peaks with an assumed prefactor, and are uncertain by about 15%. The largest misses, on diamond, are each for one mechanism. RPBE has no dispersion term, so can put a state that dispersion binds, as it does a large adsorbed molecule, far too high. The methods' agreement is therefore also counted without it. A value “on a cluster” is a hybrid's on the slab, corrected to the named method on a cluster that is cut from it, and so isn't independent of that hybrid's."}, {"for": ["(111), at two neighbouring top atoms (Ge–CH₃ and Sn–H)"], "about": "Plane-wave PAW DFT on slabs in the DFT code, with no zero-point terms. A learned potential proposed the structures, r²SCAN+rVV10 converged them, and any other method is a single point on those. This sort of step missed our check against measurements. Against 6 measured barriers to the desorption of H₂ from Si, Ge and diamond, and of HCl and HBr from Ge, with zero-point terms added and the lowest of our mechanisms for each, r²SCAN+rVV10 was off by 0.33 eV on average (15% of their mean size), and too high in 4. On the same structures the error was 0.34 eV (15%) in HSE06-D3(BJ), 0.43 eV (19%) in rev-vdW-DF2, 0.49 eV (21%) in RPBE. Of 8 differences over 0.3 eV between those cases, r²SCAN+rVV10 had the right sign in 8, and was off by 0.63 eV (39%) on average. Most of the references rest on desorption peaks with an assumed prefactor, and are uncertain by about 15%. The largest misses, on diamond, are each for one mechanism. RPBE has no dispersion term, so can put a state that dispersion binds, as it does a large adsorbed molecule, far too high. The methods' agreement is therefore also counted without it."}], "members": [{"member": "(001)-2×1, at the two atoms of one dimer (Ge–CH₃ and Sn–H)", "note": "Its own record lists a doubt.", "r²SCAN+rVV10": 0.67, "HSE06-D3(BJ)": 0.68, "rev-vdW-DF2": 0.3, "RPBE": -0.01, "ωB97M-V on a cluster": 0.82}, {"member": "(110), at two bonded surface atoms (Ge–CH₃ and Sn–H)", "note": "Its own record lists a doubt.", "r²SCAN+rVV10": 0.56, "CCSD(T) on a cluster": 0.65, "HSE06-D3(BJ)": 0.62, "rev-vdW-DF2": 0.16, "RPBE": -0.24, "ωB97M-V on a cluster": 0.74}, {"member": "(111), at two neighbouring top atoms (Ge–CH₃ and Sn–H)", "r²SCAN+rVV10": 0.88, "HSE06-D3(BJ)": 0.95, "rev-vdW-DF2": 0.46, "RPBE": 0.13}], "agreement": {"margin": 0.03, "all methods but RPBE and ωB97M-V on a cluster and CCSD(T) on a cluster": {"on_each_member's_sign": {"agree": 3, "disagree": 0}, "on_each_pair's_order": {"agree": 3, "disagree": 0}}, "all methods": {"on_each_member's_sign": {"agree": 1, "disagree": 1, "too_close_to_tell": 1}, "on_each_pair's_order": {"agree": 3, "disagree": 0}}, "HSE06-D3(BJ) against r²SCAN+rVV10": {"on_each_member's_sign": {"agree": 3, "disagree": 0}, "on_each_pair's_order": {"agree": 3, "disagree": 0}, "mean_difference": 0.0467, "mean_absolute_difference_as_percent_of_the_mean_size": 6.6, "mean_absolute_difference_in_changes_between_members_as_percent_of_their_mean_size": 18.7}, "rev-vdW-DF2 against r²SCAN+rVV10": {"on_each_member's_sign": {"agree": 3, "disagree": 0}, "on_each_pair's_order": {"agree": 3, "disagree": 0}, "mean_difference": -0.397, "mean_absolute_difference_as_percent_of_the_mean_size": 56.4, "mean_absolute_difference_in_changes_between_members_as_percent_of_their_mean_size": 15.6}, "RPBE against r²SCAN+rVV10": {"on_each_member's_sign": {"agree": 1, "disagree": 1, "too_close_to_tell": 1}, "on_each_pair's_order": {"agree": 3, "disagree": 0}, "mean_difference": -0.743, "mean_absolute_difference_as_percent_of_the_mean_size": 105.7, "mean_absolute_difference_in_changes_between_members_as_percent_of_their_mean_size": 37.5}, "ωB97M-V on a cluster against r²SCAN+rVV10": {"on_each_member's_sign": {"agree": 2, "disagree": 0}, "on_each_pair's_order": {"agree": 1, "disagree": 0}, "mean_difference": 0.165, "mean_absolute_difference_as_percent_of_the_mean_size": 26.8, "mean_absolute_difference_in_changes_between_members_as_percent_of_their_mean_size": 27.3}}}]}